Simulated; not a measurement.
{"formula": "CuFeS2", "space_group": "I-42d", "property": "the elastic constants, and the bulk, shear and Young's moduli, in a hybrid", "method": {"name": "small strains in a hybrid, starting from the crystal as relaxed in B3LYP", "program": "dft", "run_in": "B3LYP", "as_run": ["The DFT code strained the relaxed crystal in B3LYP. Its stresses aren't corrected for its coarse k-mesh, since r²SCAN may not hold this insulator's state."], "in_general": "The crystal is strained slightly along each independent direction, in the hybrid that relaxed it and its own magnetic order. Each cell's atoms are relaxed on a coarse k-mesh, and r²SCAN's change of stress on a fine one corrects for that, except in a magnetic or correlated insulator, or where a strain nearly closes r²SCAN's gap. The moduli are Hill's means at 0 K. The DFT code relaxes the crystal and each strained cell's atoms, and gives the stresses. Our own scripts combine them and fit the constants."}, "caution": "Some of these results are doubtful; see the notes after them.", "values": {"bulk_modulus_in_GPa": 69, "shear_modulus_in_GPa": 28, "Young's_modulus_in_GPa": 73}, "structure": {"cell": {"a": 5.405, "c": 10.632}, "sites": [["Cu", "4a", 0, 0, 0], ["Fe", "4b", 0, 0, 0.5], ["S", "8d", 0.2616, 0.25, 0.125]], "relaxed_in": "B3LYP", "starting_structure": "a measured one from the Crystallography Open Database"}, "notes_on_the_results": {"notes": ["The DFT code strained the relaxed crystal in B3LYP. Its stresses aren't corrected for its coarse k-mesh, since r²SCAN may not hold this insulator's state.", "Elastic constants in GPa (atoms relaxed under strains of about 1%, x along a and y in the plane of a and b): C₁₁ = 94.5, C₁₂ = 54.6, C₁₃ = 56.8, C₃₃ = 93.1, C₄₄ = 35.4, C₆₆ = 35.5.", "A polycrystal, by Hill's mean: bulk modulus 68.7 GPa, shear modulus 27.6 GPa, Young's modulus 72.9 GPa, Poisson's ratio 0.32."]}, "run_times": {"this_calculation": ["B3LYP relaxation in a fixed cell for the elastic constants, 5 runs (8 atoms, 75 k-points, spin-polarised): from 10 min (3 steps) to 28 min (6 steps) on 16 vCPUs, summing to 85 min."]}}